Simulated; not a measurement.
{"formula": "La4SnBiTe2", "space_group": "P2/m", "property": "orbital make-up of the electronic states", "method": {"name": "r²SCAN+rVV10, with Löwdin's projections of the states", "program": "our DFT code", "known_error": "In our tests on 61 crystals, our DFT code and VASP agreed within 0.05 eV on a centre and 1 point on a share nine times in ten, but another choice of orbitals often changes a share by 10 to 60% of itself, and typically moves a centre by 0.1 eV, or by 0.3 for an early metal's d and 0.7 for a metal's p."}, "notes": ["Our DFT code projects the states on free atoms' orbitals, made orthogonal by Löwdin's method, and our own script averages over energy, so counts and shares are approximate.", "A shell's centre is the mean energy of the middle 80% of its filled states, over all its element's atoms, and its marks are the means around their 10% and 90% points. Its count includes its share of the bonds, so a formally empty shell has one too.", "Energies are from the Fermi level, and states are counted down to −12 eV, or −17 for La 5d, Sn 5s, Sn 5p, Bi 6s, Bi 6p, Te 5s and Te 5p. A shell may have gaps between its marks, so its centre is a mean and needn't be a level. Weight in a distant band can pull a mark far out, and the centre too.", "Densities of states are of both spins, and are converged to about 5%, except beside narrow peaks and in dips. Those at the Fermi level are averaged over about 0.1 eV, so beside a steep edge they take in its tail.", "The rest of the states lies in shells that aren't named, such as most elements' outer s, or in no orbital, as between the atoms. Most metals' empty p shells aren't projected on, so their neighbours' counts and shares take in part of that weight.", "The d shell of La is wide enough to take in part of the neighbours' states, so its weight in the filled states and at the Fermi level can be too high.", "The f shell of La is empty in the free atom, so its count is mixed in from other states, and its weight in the filled states and at the Fermi level depends much on the projection.", "These states are calculated without spin–orbit coupling, which would split Bi 6p, Sn 5p and Te 5p."], "structure": {"cell": {"a": 7.99, "b": 4.636, "c": 8.035, "beta": 109.55}, "sites": [["La", "2m", 0.2431, 0, 0.7526], ["La", "2n", 0.2411, 0.5, 0.2427], ["Sn", "1a", 0, 0, 0], ["Bi", "1f", 0, 0.5, 0.5], ["Te", "1e", 0.5, 0.5, 0], ["Te", "1g", 0.5, 0, 0.5]], "relaxed_in": "r²SCAN+rVV10", "starting_structure": "a calculated one from the Alexandria database"}, "values": {"filled_shells": {"La 5d": {"electrons_per_atom": 2.0, "centre_eV": -2.53, "lower_mark_eV": null, "upper_mark_eV": -0.7}, "La 4f": {"electrons_per_atom": 0.2, "centre_eV": -1.84, "lower_mark_eV": -4.3, "upper_mark_eV": -0.4}, "Sn 5s": {"electrons_per_atom": 1.4, "centre_eV": -6.85, "lower_mark_eV": -7.0, "upper_mark_eV": -6.1}, "Sn 5p": {"electrons_per_atom": 3.0, "centre_eV": -1.32, "lower_mark_eV": -2.3, "upper_mark_eV": -0.9}, "Bi 6s": {"electrons_per_atom": 1.6, "centre_eV": -10.76, "lower_mark_eV": -10.8, "upper_mark_eV": -10.7}, "Bi 6p": {"electrons_per_atom": 3.7, "centre_eV": -2.22, "lower_mark_eV": -3.1, "upper_mark_eV": -1.6}, "Te 5s": {"electrons_per_atom": 1.6, "centre_eV": -11.96, "lower_mark_eV": -12.1, "upper_mark_eV": -11.8}, "Te 5p": {"electrons_per_atom": 4.5, "centre_eV": -3.72, "lower_mark_eV": -4.3, "upper_mark_eV": -2.8}}, "states_at_the_fermi_level_per_eV_per_atom": 0.31, "mean_states_per_eV_per_atom_in_ranges_from_the_fermi_level": {"−1.5 to 0 eV": 0.53, "−0.3 to 0 eV": 0.25, "0 to 0.3 eV": 0.43, "0 to 1.5 eV": 1.18}, "shares_at_the_fermi_level_percent": {"La 5d": 72, "La 4f": 12, "Sn 5p": 5, "Te 5p": 4, "Bi 6p": 3, "the rest": 5}, "states_at_the_fermi_level_per_eV_per_atom_of_its_element": {"La 5d": 0.44, "La 4f": 0.072, "Sn 5s": 0.001, "Sn 5p": 0.12, "Bi 6s": 0.001, "Bi 6p": 0.069, "Te 5s": 0.002, "Te 5p": 0.049}}, "ground_state": {"method": "r²SCAN+rVV10", "program": "our DFT code", "energy_above_hull_meV_per_atom": 7, "magnetic_order": "none"}, "notes_on_the_results": {"notes": ["Part of La 5d lies far down, among the s bands, which pull its lower mark down to −7.3 eV, so that isn't given as a value.", "Within 1.5 eV of the Fermi level the density of states, per eV and atom and averaged over about 0.1 eV, is highest (7.34) at the upper end of that range. Within 1.5 eV of the Fermi level it is lowest (0.090) at −0.60 eV."]}, "run_times": {"this_property": ["Our DFT code, r²SCAN+rVV10 single point with density of states (8 atoms, 200 k-points, 1,134-point k-mesh for the density of states): 44 s on 16 vCPUs (AMD EPYC)."]}}